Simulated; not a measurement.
{"formula": "Mg3CdSe4", "space_group": "P-43m", "property": "Bader charges", "method": {"name": "r²SCAN+rVV10, with Bader's analysis of the density", "program": "our DFT code", "known_error": "In our tests on over 100 crystals, our DFT code's and VASP's mean charges of an element differed by 0.01 e in the median, and by about 0.3 e at most, in perchlorates, where our DFT code's match a calculation with all the electrons."}, "notes": ["A Bader charge is not an oxidation state: in a salt it's usually smaller, and in an alloy it also counts how the atoms share the space.", "Our own script averages the atoms' charges, and gives any maximum of the density on a bond between two like atoms of a non-metal or metalloid to those atoms.", "The remaining notes are on the crystal's structure and ground state.", "The gap in r²SCAN+rVV10 is typically 20 to 30% too narrow, by our tests."], "structure": {"cell": {"a": 5.97}, "sites": [["Mg", "3c", 0, 0.5, 0.5], ["Cd", "1a", 0, 0, 0], ["Se", "4e", 0.2557, 0.2557, 0.2557]], "relaxed_in": "r²SCAN+rVV10", "starting_structure": "a calculated one, made by putting other elements into a structure from the Materials Project or the Crystallography Open Database and relaxing it with the learned potential PET-OMat"}, "values": {"mean_charges_e": {"Mg": 1.65, "Cd": 0.81, "Se": -1.44}, "mean_basin_volumes_Å3": {"Mg": 6.8, "Cd": 22.0, "Se": 42.6}}, "ground_state": {"method": "r²SCAN+rVV10", "program": "our DFT code", "energy_above_hull_meV_per_atom": 19, "magnetic_order": "none"}, "run_times": {"this_property": ["Our DFT code, r²SCAN+rVV10 single point with Bader charges (8 atoms, 256 k-points): 17 s on 4 vCPUs (Intel Xeon)."]}}